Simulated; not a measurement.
{"defect": "interstitial H", "place": "9.0 Å from the electrode's outer plane at interface 2, in the amorphous Al₂O₃", "stack": "amorphous Al₂O₃ between Mo(110) electrodes", "series": ["Interstitial H, in a stack of amorphous Al₂O₃ between Mo(110) electrodes, by its depth", "Interstitials in the middle of the oxide, in a stack of amorphous Al₂O₃ between Mo(110) electrodes, by the element", "Interstitial H in the middle of the oxide, for amorphous Al₂O₃ between electrodes, by the electrode"], "model": "The clean cell has 245 atoms and an area of 112 Å², with sides of 10.3 and 10.9 Å. It repeats the electrode and the oxide with no vacuum, so it's a shorted capacitor with two interfaces, whose outer planes of metal are 18.4 Å apart. The electrode is 5 atomic planes of bcc Mo(110). It has r²SCAN's lattice. The oxide has its exact formula, with no further oxygen for the electrode. So thin a glass lies partly in layers along the electrodes. The learned potential PET-MAD melted the oxide and cooled it over 19 ps to its bulk's density, with springs that kept the electrode whole and the layers from mixing. r²SCAN took the lowest of 3 such stacks, moved oxygen between its faces and its middle to let out a frozen charge, tried 56 local disturbances on it (none of the last round lowered it by over 0.06 eV), and relaxed its atoms and period. It is one model, and a real interface has many structures. A barrier comes from a straight line through the oxide's inner potentials, extended towards the metal, though in a glass they can bend. ", "method": "Plane-wave PAW DFT, with waves that fade out about a cutoff of 510 eV and end at 561, a shifted 2×2×1 k-mesh and 0.2 eV of Gaussian smearing, extrapolated to none. The meta-GGA r²SCAN and the screened hybrid HSE06 each relaxed all the atoms, and the meta-GGA LAK is a single point on r²SCAN's structures. Each functional's last run had a search for lower electronic states, and a free spin unless a note says otherwise. A hybrid gives the oxide the widest gap of these, and is the least suited to the metal. The learned potential PET-MAD relaxed 26 starts at this site. r²SCAN relaxed 3 of the resulting forms, and then the lowest with its ions moved as for a higher and a lower charge. HSE06 began from r²SCAN's lowest, from any near rival of another charge, and with those moves if a level lay near the Fermi level. Before r²SCAN's lowest form was chosen, another learned potential relaxed 64 distortions of the best so far, and r²SCAN relaxed 2 of the new forms that it gave. The lattice is the clean stack's. Every formation energy includes r²SCAN's step to a 4×4×1 mesh, which is −0.01 eV. The oxide's band edges are its bulk's in the same functional, lined up by the potential at its inner atoms. A glass's lie in the tails of its bands. The cell is neutral, so any charge on the defect comes from the electrodes, whose Fermi level sets it. Every value is for this cell's 8.9 × 10¹³ defects per cm², with no correction to a lone defect. Inside the oxide that density favours smaller charges, lowers a positive defect's levels and raises a negative one's. No value has vibrations or temperature.", "known_errors": "Against 10 measured barriers for electrons, in stacks with stoichiometric interfaces, HSE06 was 1.34 eV off on average (42% of their size), mostly too low. That failed our check, as it did no better between like cases than predicting no change. Against 8 measured barriers for electrons, in stacks with oxidised interfaces, HSE06 was 0.80 eV off on average (25% of their size), mostly too low. That failed our check, as it did no better between like cases than predicting no change. A defect's shift of the barrier had the measured sign in 9 of 9 cases in HSE06, as a median over sites, though 7 of those medians were under 0.1 eV. No formation energy or size of a shift was checked. Where this model's barriers differ from a real gate's, a defect inside the oxide can take another charge there, and its energy differs by about its charge times that. In r²SCAN, doubling the cell's area (at one k-point) lowered the formation energies of charged defects inside the oxide by 0.07 to 0.21 eV in HfO₂ (four cases, averaging 3.5% of their mean size) and by 0.4 to 0.5 eV in SiO₂ (three, 23%). It moved two in amorphous Al₂O₃ by −0.1 and +0.7 eV, the second of which had rebuilt the small cell's glass, and two at an interface by up to 0.06 eV. A harder search, from other random starts, agreed within 0.02 eV in 22 of 23 sampled cases, and lowered one O vacancy in a glass by 1.4 eV (23%). Both used only PET-MAD. Further starts from another learned potential lowered 5 of 50 cases by over 0.1 eV, by a median of 0.4 eV (19%) and up to 4.8, and the method says whether this case had those. No search annealed, so a lower form can still be missed, above all in a glass.", "notes": ["By a continuum model that is good to about a factor of two, with a charge of +1 its periodic copies raise the formation energy by roughly 0.1 eV, against a lone defect's between the same electrodes.", "Only places within 3 to 4 Å of one void were tried, and in a glass a search from 1 Å away has ended half an eV apart.", "In LAK the program warned that some Bader basins are unstable, as they can be in a metal, so those atoms' charges are less sure."], "conventions": "A formation energy exchanges atoms with H₂ molecules. Edges and peaks count from the Fermi level, and the near atoms' places from the defect, with z rising through the oxide from interface 1 to 2. The barrier runs from the Fermi level to the oxide's conduction edge, and HSE06's is for its own relaxed stack. The bands' shift fades towards a far electrode because the two are shorted. A peak is one in the density of Kohn–Sham states on the oxide's atoms near the defect, between −5 and +2.8 eV, and isn't a charge transition level. An orbital of both spins that lay wholly on those atoms would count as two states. The defect's charge state counts from the clean site, and is inferred from the count of electrons, the spin and the electrode's gain of Bader electrons, where those agree. Other charge states are given if they were found within 0.7 eV in r²SCAN, or 0.35 in HSE06. The electrode's gain is a tenth to four fifths of the charge, since the oxide's polarisation offsets part of it, and its outer layer can take part.", "formation_energy_eV": {"HSE06": 0.2, "LAK": 0.4, "r²SCAN": 0.38}, "inferred_charge_state": {"HSE06": "+1", "LAK": "+1", "r²SCAN": "+1"}, "other_charge_states_found_eV_higher": {"LAK": {"−1": 0.25}, "r²SCAN": {"−1": 0.31}}, "electron_barrier_of_the_clean_interface_eV": {"HSE06": 1.75, "LAK": 1.45, "r²SCAN": 1.39}, "agreement_of_the_functionals": {"formation_energy": "the same sign in all, with a spread of 0.20 eV, or 61% of its mean size"}, "relaxed_structure": {"HSE06": {"bonds_angstrom": {"H246": {"O198": 0.98}}, "new_bonds_between_host_atoms_angstrom": {"O163–Al219": 2.06}, "broken_bonds_angstrom": {"O154–Al216": 2.72}, "largest_move_of_a_host_atom_angstrom": {"within 5 Å": 0.84, "beyond": 0.27}, "near_atoms_angstrom": {"H246": [0.0, 0.0, 0.0], "O198": [0.67, -0.54, 0.46], "O113": [-1.44, 0.59, -1.22], "Al138": [2.31, -0.58, -0.39], "Al219": [-0.11, -1.87, 1.58], "O184": [-1.05, 2.29, 1.0], "Al144": [-1.48, -0.91, -2.21], "O99": [-1.75, -1.25, 1.8], "Al225": [-1.61, 2.24, -0.69], "O179": [2.43, 0.75, -1.64], "O89": [-2.29, -1.87, -0.65], "O154": [2.17, 2.0, 0.84], "Al186": [-3.09, -0.86, 0.59], "O91": [-0.05, -3.24, 0.45], "O235": [-0.4, -2.44, -2.16], "O223": [2.29, -2.17, -1.0], "Al159": [-1.97, 1.38, 2.33]}}, "r²SCAN": {"bonds_angstrom": {"H246": {"O198": 0.99}}, "new_bonds_between_host_atoms_angstrom": {"O163–Al219": 2.06}, "broken_bonds_angstrom": {"Al135–O198": 3.15, "O154–Al216": 2.79}, "largest_move_of_a_host_atom_angstrom": {"within 5 Å": 0.93, "beyond": 0.31}}}, "other_minima_without_the_electronic_search": {"HSE06": [{"eV_higher": 0.67, "bonded_to": "one Al"}], "r²SCAN": [{"eV_higher": 0.08, "bonded_to": "one O"}, {"eV_higher": 0.2, "bonded_to": "one O"}, {"eV_higher": 0.31, "bonded_to": "two Al"}, {"eV_higher": 0.99, "bonded_to": "one O"}]}, "electrons": {"HSE06": {"oxide_edges_nearest_the_defect_in_the_clean_stack_eV": {"valence": -3.65, "conduction": 1.79}, "those_edges_as_the_layer_of_defects_shifts_them_eV": {"valence": -4.09, "conduction": 1.35}, "peaks_that_it_adds_in_that_gap": "none found", "bader_electrons_gained_by_the_electrode": 0.35, "bader_charges": {"H246": 0.63, "O198": -1.52}, "their_changes_from_the_clean_stack": {"O198": 0.17}, "spin_on_the_near_atoms_muB": 0.0, "shift_of_the_oxide's_bands_eV_by_distance_from_that_interface": {"4 Å": -0.21, "6 Å": -0.45, "9 Å": -0.45, "12 Å": -0.37, "15 Å": -0.15}}, "LAK": {"oxide_edges_nearest_the_defect_in_the_clean_stack_eV": {"valence": -2.95, "conduction": 1.54}, "those_edges_as_the_layer_of_defects_shifts_them_eV": {"valence": -3.34, "conduction": 1.14}, "peaks_that_it_adds_in_that_gap": "none found", "bader_electrons_gained_by_the_electrode": 0.38, "bader_charges": {"H246": 0.63, "O198": -1.53}, "their_changes_from_the_clean_stack": {"O198": 0.18}, "spin_on_the_near_atoms_muB": 0.0, "shift_of_the_oxide's_bands_eV_by_distance_from_that_interface": {"4 Å": -0.2, "6 Å": -0.42, "9 Å": -0.4, "12 Å": -0.32, "15 Å": -0.12}}, "r²SCAN": {"oxide_edges_nearest_the_defect_in_the_clean_stack_eV": {"valence": -2.92, "conduction": 1.46}, "those_edges_as_the_layer_of_defects_shifts_them_eV": {"valence": -3.3, "conduction": 1.07}, "peaks_that_it_adds_in_that_gap": "none found", "bader_electrons_gained_by_the_electrode": 0.36, "bader_charges": {"H246": 0.63, "O198": -1.53}, "their_changes_from_the_clean_stack": {"O198": 0.18}, "spin_on_the_near_atoms_muB": 0.0, "shift_of_the_oxide's_bands_eV_by_distance_from_that_interface": {"4 Å": -0.2, "6 Å": -0.41, "9 Å": -0.39, "12 Å": -0.32, "15 Å": -0.12}}}, "run_times": ["search of the defect's forms with the learned potential PET-MAD (246 atoms): 419 s on 16 vCPUs (AMD EPYC).", "relaxation with r²SCAN, 9 runs (245 to 246 atoms): 64 to 1,138 s each on 16 vCPUs (AMD EPYC).", "single point with r²SCAN, 5 runs (245 to 246 atoms): 287 to 1,023 s each on 16 vCPUs (AMD EPYC).", "relaxations with a learned potential, and not DFT (246 atoms): 14 s on one shared H100.", "single point with HSE06, 3 runs (245 to 246 atoms): 130 to 152 s each on one H200.", "relaxation with HSE06, 4 runs (245 to 246 atoms): 33 to 55 s each on one H200.", "single point with LAK, 3 runs (245 to 246 atoms): 856 to 1,735 s each on 16 vCPUs (AMD EPYC)."]}